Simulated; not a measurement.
{"formula": "BaCaVF7", "space_group": "P2_1/c", "property": "electric field gradients and quadrupole couplings", "method": {"name": "r²SCAN+U (U = 1 eV on V)", "program": "dft", "known_error": "In our tests on 74 crystals, none a known magnet or with a U, 83 quadrupole couplings lay typically 10% from the measured ones, but small ones can be far off, and in four salts with nearly degenerate d orbitals Fe's Mössbauer splittings were mostly 1.6 to 3 times too large."}, "notes": ["The gradients are for atoms at rest. Vzz is the tensor's principal value of largest size. A coupling is the size of eQVzz/h, for the isotope's tabulated quadrupole moment Q (Stone, IAEA, INDC(NDS)-0833, 2021). A site's number counts its element's sites in the structure's order.", "The gradients are those of the magnetic state, whose order, uneven filling of the orbitals or slight distortion can give a site a gradient or an asymmetry that the structure's symmetry forbids. Where it makes a site's atoms differ, the largest is given. An NQR line leaves out the hyperfine field of that order, which would split it.", "The remaining notes are on the crystal's structure and ground state.", "In our tests on five chlorides and bromides, the gap in r²SCAN with a U was up to 1.5 eV too narrow. We have tested no fluoride, whose gap may be several eV too narrow.", "r²SCAN+U can choose the wrong magnetic order, or give one to a crystal that really has none."], "caution": "The crystal's structure or ground state is in some doubt; see the notes after the results.", "structure": {"cell": {"a": 5.571, "b": 10.867, "c": 9.439, "beta": 92.04}, "sites": [["Ba", "4e", 0.2296, 0.155, 0.4761], ["Ca", "4e", 0.2175, 0.5731, 0.3643], ["V", "4e", 0.3035, 0.6532, 0.7052], ["F", "4e", 0.0248, 0.7372, 0.7726], ["F", "4e", 0.1046, 0.5206, 0.1458], ["F", "4e", 0.151, -0.0101, 0.1086], ["F", "4e", 0.2218, 0.7355, 0.5278], ["F", "4e", 0.4118, 0.1084, 0.897], ["F", "4e", 0.4031, 0.5568, 0.8632], ["F", "4e", 0.4985, 0.7047, 0.2789]], "relaxed_in": "r²SCAN+U (U = 1 eV on V)", "starting_structure": "a calculated one from the Materials Project"}, "values": {"sites": {"Ba": {"Vzz_1e21_V_per_m2": 6.95, "asymmetry": 0.37, "isotope": "137Ba", "quadrupole_coupling_size_MHz": 39.7, "highest_NQR_line_MHz": 20.3}, "Ca": {"Vzz_1e21_V_per_m2": 2.52, "asymmetry": 0.37, "isotope": "43Ca", "quadrupole_coupling_size_MHz": 2.49, "highest_NQR_line_MHz": 0.525}, "V": {"Vzz_1e21_V_per_m2": -9.36, "asymmetry": 0.35, "Vzz_axis": "at 74° to its shortest bond (to F)", "isotope": "51V", "quadrupole_coupling_size_MHz": 11.8, "highest_NQR_line_MHz": 2.49}, "F1": {"Vzz_1e21_V_per_m2": 5.6, "asymmetry": 0.48}, "F2": {"Vzz_1e21_V_per_m2": -1.91, "asymmetry": 0.51}, "F3": {"Vzz_1e21_V_per_m2": 5.66, "asymmetry": 0.26}, "F4": {"Vzz_1e21_V_per_m2": 4.66, "asymmetry": 0.28}, "F5": {"Vzz_1e21_V_per_m2": 5.27, "asymmetry": 0.69}, "F6": {"Vzz_1e21_V_per_m2": 5.58, "asymmetry": 0.41}, "F7": {"Vzz_1e21_V_per_m2": 4.94, "asymmetry": 0.08}}}, "ground_state": {"method": "r²SCAN+U", "program": "dft", "energy_above_hull_meV_per_atom": 30, "magnetic_order": "ferromagnetic", "kind_of_order_is_decided_in_this_method": false}, "notes_on_the_results": {"notes": ["By Löwdin's projections, V's d orbitals hold 3.09 electrons, and dxy + dx²−y² − (dxz + dyz)/2 − dz² is −0.70, with z along the axis of Vzz. These counts move charge from anions to cations, so they compare only between sites with like neighbours, and to about 0.03 electron. A positive imbalance makes Vzz more positive, but uneven p orbitals, which aren't counted, often outweigh it.", "The remaining notes are on the crystal's structure and ground state.", "The crystal's relaxation moved far from the starting structure.", "The magnetic order is undecided, since the lowest states are too close to rank with confidence.", "The electrons with a U may settle in several states, and this is the lowest that a search found in this cell."]}, "run_times": {"this_property": ["r²SCAN+U single point with electric field gradients (40 atoms, 72 k-points, spin-polarised): 2.0 min on 16 vCPUs (AMD EPYC).", "r²SCAN+U single point (40 atoms, 72 k-points, spin-polarised): 2.2 min on 16 vCPUs (AMD EPYC).", "Together these used 67 vCPU-minutes."]}}